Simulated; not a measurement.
{"formula": "AgVO2(IO3)2", "space_group": "Pccn", "property": "a calculation that gave no result", "of": "relaxed structure and ground state", "method": {"name": "AM05", "program": "VASP 6.6.1", "in_general": "The crystal is relaxed with density functional theory in VASP, a plane-wave PAW code, using AM05, a GGA functional, with spin. DFT starts from a learned potential's guess (PET-MAD or PET-OMat) where that lies near the starting structure, and from the starting structure too where the guess goes far. A few collinear magnetic orders are tried wherever a moment survives, and the relaxation keeps the starting symmetry unless such an order lowers it. All this is at 0 K, for perfectly ordered crystals, without zero-point energy, spin–orbit coupling, a Hubbard U or long-range dispersion forces. VASP gives the energies, forces and stresses, and our own optimiser moves the atoms and the cell, with the stress corrected for the finite cutoff."}, "notes": ["Its times may leave out other runs that it had begun."], "structure": {"relaxed_in": null, "starting_structure": "a measured one from the Crystallography Open Database", "before_relaxation": {"space_group": "Pccn", "cell": {"a": 10.709, "b": 17.599, "c": 14.286}, "sites": [["Ag", "8e", 0.2408, 0.135, 0.2419], ["Ag", "8e", 0.2472, 0.1305, 0.0127], ["V", "8e", 0.2363, 0.605, 0.2347], ["V", "8e", 0.2375, 0.6113, 0.9906], ["I", "8e", 0.0036, 0.5125, 0.3763], ["I", "8e", 0.014, 0.217, 0.6242], ["I", "8e", 0.0176, 0.7065, 0.6231], ["I", "8e", 0.0403, 0.0181, 0.3755], ["O", "8e", 0.0689, 0.1196, 0.6229], ["O", "8e", 0.0716, 0.1034, 0.1226], ["O", "8e", 0.1015, 0.1341, 0.8796], ["O", "8e", 0.1036, 0.1126, 0.3793], ["O", "8e", 0.107, 0.2466, 0.7253], ["O", "8e", 0.1085, 0.6657, 0.7213], ["O", "8e", 0.1101, 0.2498, 0.0274], ["O", "8e", 0.112, 0.5272, 0.2759], ["O", "8e", 0.1161, 0.5231, 0.4722], ["O", "8e", 0.1189, 0.6729, 0.5283], ["O", "8e", 0.1263, 0.6679, 0.024], ["O", "8e", 0.1288, 0.5194, 0.9771], ["O", "8e", 0.1345, 0.5142, 0.778], ["O", "8e", 0.1404, 0.674, 0.2209], ["O", "8e", 0.242, 0.6294, 0.8755], ["O", "8e", 0.2495, 0.5663, 0.1263]]}}, "notes_on_the_results": {"notes": ["It was stopped before it finished."]}, "run_times": {"this_calculation": ["The learned potential PET-OMat, first guess at the structure, which DFT may not use (192 atoms): 44 s on 4 vCPUs (AMD EPYC).", "VASP, AM05 single point, unfinished, 2 runs (192 atoms, spin-polarised, light settings): 10 h (4 k-points) and 10 h (2 k-points) on 32 vCPUs (AMD EPYC).", "Together these used 640 vCPU-hours."]}}